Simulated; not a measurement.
{"series": "Responses to fields and strains: Wurtzites with 4 B on cation sites, in a cell of 48 formula units, as a film at +2% strain", "what_changes": "the host", "about": "These values are gathered from the members' own records, and the series may have further members that aren't given here. A pair of members is compared in the methods that have both. The methods disagree on it if two put it in opposite orders, each by more than any stated margin, and it's otherwise too close to tell if one is within that margin. Signs are counted likewise. A percentage is null where the mean size is within the margin. Agreement between methods doesn't show that they're right.", "quantities": [{"quantity": "the wurtzite phase's static permittivity along c", "methods_and_checks": [{"for": ["AlN", "Al0.75Sc0.25N", "Al0.67Sc0.33N"], "about": "DFT, for one domain at 0 K, from structures that the learned potential PET-MAD proposed. Each functional has its own relaxations. Against measurements, the static permittivity of stress-free cells in r²SCAN+rVV10 had errors of −35 to +15% (9 values) in AlN and its alloys."}, {"for": ["GaN"], "about": "DFT, for one domain at 0 K, from structures that the learned potential PET-MAD proposed. Each functional has its own relaxations. Against measurements, the static permittivity of stress-free cells in r²SCAN+rVV10 had errors of +0 to +1% (2 values) in GaN."}], "members": [{"member": "AlN", "r²SCAN+rVV10": 9.93, "r²SCAN": 9.95, "PBEsol": 10.61, "LDA": 10.31}, {"member": "GaN", "r²SCAN+rVV10": 11.04, "r²SCAN": 11.13, "PBEsol": 11.63, "LDA": 11.12}, {"member": "Al0.75Sc0.25N", "r²SCAN+rVV10": 13.41, "r²SCAN": 13.39, "PBEsol": 14.57, "LDA": 14.4}, {"member": "Al0.67Sc0.33N", "r²SCAN+rVV10": 17.77, "r²SCAN": 17.91, "PBEsol": 19.94, "LDA": 19.63}], "agreement": {"margin": 0.05, "all methods": {"on_each_member's_sign": {"agree": 4, "disagree": 0}, "on_each_pair's_order": {"agree": 6, "disagree": 0}}, "r²SCAN against r²SCAN+rVV10": {"on_each_member's_sign": {"agree": 4, "disagree": 0}, "on_each_pair's_order": {"agree": 6, "disagree": 0}, "mean_difference": 0.0575, "mean_absolute_difference_as_percent_of_the_mean_size": 0.5, "mean_absolute_difference_in_changes_between_members_as_percent_of_their_mean_size": 2.1}, "PBEsol against r²SCAN+rVV10": {"on_each_member's_sign": {"agree": 4, "disagree": 0}, "on_each_pair's_order": {"agree": 6, "disagree": 0}, "mean_difference": 1.15, "mean_absolute_difference_as_percent_of_the_mean_size": 8.8, "mean_absolute_difference_in_changes_between_members_as_percent_of_their_mean_size": 20.2}, "LDA against r²SCAN+rVV10": {"on_each_member's_sign": {"agree": 4, "disagree": 0}, "on_each_pair's_order": {"agree": 6, "disagree": 0}, "mean_difference": 0.828, "mean_absolute_difference_as_percent_of_the_mean_size": 6.3, "mean_absolute_difference_in_changes_between_members_as_percent_of_their_mean_size": 23.0}}}, {"quantity": "the wurtzite phase's e33, in C/m²", "methods_and_checks": [{"for": ["AlN", "Al0.75Sc0.25N", "Al0.67Sc0.33N"], "about": "DFT, for one domain at 0 K, from structures that the learned potential PET-MAD proposed. Each functional has its own relaxations. Against measurements, the constants e of stress-free cells in r²SCAN+rVV10 had errors of −13 to +24% (14 values) in AlN and its alloys."}, {"for": ["GaN"], "about": "DFT, for one domain at 0 K, from structures that the learned potential PET-MAD proposed. Each functional has its own relaxations. This quantity wasn't checked against measurements in GaN."}], "members": [{"member": "AlN", "r²SCAN+rVV10": 1.88, "r²SCAN": 1.82, "PBEsol": 2.0, "LDA": 2.07}, {"member": "GaN", "r²SCAN+rVV10": 0.93, "r²SCAN": 0.86, "PBEsol": 0.92, "LDA": 0.97}, {"member": "Al0.75Sc0.25N", "r²SCAN+rVV10": 2.86, "r²SCAN": 2.75, "PBEsol": 3.07, "LDA": 3.24}, {"member": "Al0.67Sc0.33N", "r²SCAN+rVV10": 2.99, "r²SCAN": 2.81, "PBEsol": 3.36, "LDA": 3.6}], "agreement": {"margin": 0.015, "all methods": {"on_each_member's_sign": {"agree": 4, "disagree": 0}, "on_each_pair's_order": {"agree": 6, "disagree": 0}}, "r²SCAN against r²SCAN+rVV10": {"on_each_member's_sign": {"agree": 4, "disagree": 0}, "on_each_pair's_order": {"agree": 6, "disagree": 0}, "mean_difference": -0.105, "mean_absolute_difference_as_percent_of_the_mean_size": 4.8, "mean_absolute_difference_in_changes_between_members_as_percent_of_their_mean_size": 5.6}, "PBEsol against r²SCAN+rVV10": {"on_each_member's_sign": {"agree": 4, "disagree": 0}, "on_each_pair's_order": {"agree": 6, "disagree": 0}, "mean_difference": 0.172, "mean_absolute_difference_as_percent_of_the_mean_size": 8.2, "mean_absolute_difference_in_changes_between_members_as_percent_of_their_mean_size": 17.2}, "LDA against r²SCAN+rVV10": {"on_each_member's_sign": {"agree": 4, "disagree": 0}, "on_each_pair's_order": {"agree": 6, "disagree": 0}, "mean_difference": 0.305, "mean_absolute_difference_as_percent_of_the_mean_size": 14.1, "mean_absolute_difference_in_changes_between_members_as_percent_of_their_mean_size": 26.5}}}, {"quantity": "the wurtzite phase's d33 with its plane clamped, in pm/V", "methods_and_checks": [{"for": ["AlN", "Al0.75Sc0.25N", "Al0.67Sc0.33N"], "about": "DFT, for one domain at 0 K, from structures that the learned potential PET-MAD proposed. Each functional has its own relaxations. Against measurements, the constants d of stress-free cells in r²SCAN+rVV10 had errors of −22 to +28% (9 values) in AlN and its alloys."}, {"for": ["GaN"], "about": "DFT, for one domain at 0 K, from structures that the learned potential PET-MAD proposed. Each functional has its own relaxations. This quantity wasn't checked against measurements in GaN."}], "members": [{"member": "AlN", "r²SCAN+rVV10": 5.55, "r²SCAN": 5.38, "PBEsol": 6.46, "LDA": 6.4}, {"member": "GaN", "r²SCAN+rVV10": 2.43, "r²SCAN": 2.28, "PBEsol": 2.53, "LDA": 2.52}, {"member": "Al0.75Sc0.25N", "r²SCAN+rVV10": 14.43, "r²SCAN": 13.65, "PBEsol": 17.87, "LDA": 18.63}, {"member": "Al0.67Sc0.33N", "r²SCAN+rVV10": 18.31, "r²SCAN": 17.0, "PBEsol": 24.47, "LDA": 25.55}], "agreement": {"margin": 0.05, "all methods": {"on_each_member's_sign": {"agree": 4, "disagree": 0}, "on_each_pair's_order": {"agree": 6, "disagree": 0}}, "r²SCAN against r²SCAN+rVV10": {"on_each_member's_sign": {"agree": 4, "disagree": 0}, "on_each_pair's_order": {"agree": 6, "disagree": 0}, "mean_difference": -0.602, "mean_absolute_difference_as_percent_of_the_mean_size": 5.9, "mean_absolute_difference_in_changes_between_members_as_percent_of_their_mean_size": 7.2}, "PBEsol against r²SCAN+rVV10": {"on_each_member's_sign": {"agree": 4, "disagree": 0}, "on_each_pair's_order": {"agree": 6, "disagree": 0}, "mean_difference": 2.65, "mean_absolute_difference_as_percent_of_the_mean_size": 26.1, "mean_absolute_difference_in_changes_between_members_as_percent_of_their_mean_size": 36.6}, "LDA against r²SCAN+rVV10": {"on_each_member's_sign": {"agree": 4, "disagree": 0}, "on_each_pair's_order": {"agree": 6, "disagree": 0}, "mean_difference": 3.1, "mean_absolute_difference_as_percent_of_the_mean_size": 30.4, "mean_absolute_difference_in_changes_between_members_as_percent_of_their_mean_size": 43.9}}}, {"quantity": "the wurtzite phase's thickness coupling kt², in %", "methods_and_checks": [{"for": ["AlN", "Al0.75Sc0.25N", "Al0.67Sc0.33N"], "about": "DFT, for one domain at 0 K, from structures that the learned potential PET-MAD proposed. Each functional has its own relaxations. Against measurements, the coupling of stress-free cells in r²SCAN+rVV10 had errors of −4 to +94% (7 values) in AlN and its alloys."}, {"for": ["GaN"], "about": "DFT, for one domain at 0 K, from structures that the learned potential PET-MAD proposed. Each functional has its own relaxations. This quantity wasn't checked against measurements in GaN."}], "members": [{"member": "AlN", "r²SCAN+rVV10": 10.6, "r²SCAN": 10.0, "PBEsol": 12.1, "LDA": 12.7}, {"member": "GaN", "r²SCAN+rVV10": 2.3, "r²SCAN": 1.9, "PBEsol": 2.2, "LDA": 2.4}, {"member": "Al0.75Sc0.25N", "r²SCAN+rVV10": 25.8, "r²SCAN": 24.1, "PBEsol": 29.9, "LDA": 32.1}, {"member": "Al0.67Sc0.33N", "r²SCAN+rVV10": 25.8, "r²SCAN": 23.2, "PBEsol": 31.8, "LDA": 34.6}], "agreement": {"margin": 0.15, "all methods": {"on_each_member's_sign": {"agree": 4, "disagree": 0}, "on_each_pair's_order": {"agree": 5, "disagree": 1}}, "r²SCAN against r²SCAN+rVV10": {"on_each_member's_sign": {"agree": 4, "disagree": 0}, "on_each_pair's_order": {"agree": 5, "disagree": 0, "too_close_to_tell": 1}, "mean_difference": -1.33, "mean_absolute_difference_as_percent_of_the_mean_size": 8.2, "mean_absolute_difference_in_changes_between_members_as_percent_of_their_mean_size": 9.0}, "PBEsol against r²SCAN+rVV10": {"on_each_member's_sign": {"agree": 4, "disagree": 0}, "on_each_pair's_order": {"agree": 5, "disagree": 0, "too_close_to_tell": 1}, "mean_difference": 2.87, "mean_absolute_difference_as_percent_of_the_mean_size": 18.1, "mean_absolute_difference_in_changes_between_members_as_percent_of_their_mean_size": 24.4}, "LDA against r²SCAN+rVV10": {"on_each_member's_sign": {"agree": 4, "disagree": 0}, "on_each_pair's_order": {"agree": 5, "disagree": 0, "too_close_to_tell": 1}, "mean_difference": 4.33, "mean_absolute_difference_as_percent_of_the_mean_size": 26.8, "mean_absolute_difference_in_changes_between_members_as_percent_of_their_mean_size": 35.4}}}, {"quantity": "the wurtzite phase's C33, in GPa", "methods_and_checks": [{"for": ["AlN", "Al0.75Sc0.25N", "Al0.67Sc0.33N"], "about": "DFT, for one domain at 0 K, from structures that the learned potential PET-MAD proposed. Each functional has its own relaxations. Against measurements, the stiffness of stress-free cells in r²SCAN+rVV10 had errors of −16 to +14% (19 values) in AlN and its alloys."}, {"for": ["GaN"], "about": "DFT, for one domain at 0 K, from structures that the learned potential PET-MAD proposed. Each functional has its own relaxations. Against measurements, the stiffness of stress-free cells in r²SCAN+rVV10 had errors of −2 to +5% (5 values) in GaN."}], "members": [{"member": "AlN", "r²SCAN+rVV10": 338.0, "r²SCAN": 339.0, "PBEsol": 310.0, "LDA": 323.0}, {"member": "GaN", "r²SCAN+rVV10": 381.0, "r²SCAN": 377.0, "PBEsol": 361.0, "LDA": 387.0}, {"member": "Al0.75Sc0.25N", "r²SCAN+rVV10": 198.0, "r²SCAN": 202.0, "PBEsol": 172.0, "LDA": 174.0}, {"member": "Al0.67Sc0.33N", "r²SCAN+rVV10": 164.0, "r²SCAN": 166.0, "PBEsol": 137.0, "LDA": 141.0}], "agreement": {"margin": 1.5, "all methods": {"on_each_member's_sign": {"agree": 4, "disagree": 0}, "on_each_pair's_order": {"agree": 6, "disagree": 0}}, "r²SCAN against r²SCAN+rVV10": {"on_each_member's_sign": {"agree": 4, "disagree": 0}, "on_each_pair's_order": {"agree": 6, "disagree": 0}, "mean_difference": 0.75, "mean_absolute_difference_as_percent_of_the_mean_size": 1.0, "mean_absolute_difference_in_changes_between_members_as_percent_of_their_mean_size": 3.2}, "PBEsol against r²SCAN+rVV10": {"on_each_member's_sign": {"agree": 4, "disagree": 0}, "on_each_pair's_order": {"agree": 6, "disagree": 0}, "mean_difference": -25.2, "mean_absolute_difference_as_percent_of_the_mean_size": 9.3, "mean_absolute_difference_in_changes_between_members_as_percent_of_their_mean_size": 3.2}, "LDA against r²SCAN+rVV10": {"on_each_member's_sign": {"agree": 4, "disagree": 0}, "on_each_pair's_order": {"agree": 6, "disagree": 0}, "mean_difference": -14.0, "mean_absolute_difference_as_percent_of_the_mean_size": 6.3, "mean_absolute_difference_in_changes_between_members_as_percent_of_their_mean_size": 12.4}}}]}